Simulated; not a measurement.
{"formula": "Hf3RhIr2", "space_group": "P4/mmm", "property": "plasma frequency and Fermi velocity", "method": {"name": "r²SCAN", "program": "The DFT code and BoltzTraP2 26.3.1", "known_error": "In our tests on 28 metals, its plasma frequencies missed the measured ones by 13% in the median and were mostly too high, most of all in the magnets Fe and FeSn, at 1.7 and 2.6 times the measured."}, "notes": ["BoltzTraP2 interpolated the bands from 440 irreducible k-points. The sums over the Fermi surface are at 300 K, without spin–orbit coupling. The plasma frequency is Drude's, unscreened. All electrons are taken to have one mean free path λ, which isn't calculated. Correlations that make electrons heavier are left out."], "structure": {"cell": {"a": 3.357, "c": 9.224}, "sites": [["Hf", "1a", 0, 0, 0], ["Hf", "2g", 0, 0, 0.333], ["Rh", "1d", 0.5, 0.5, 0.5], ["Ir", "2h", 0.5, 0.5, 0.1674]], "relaxed_in": "r²SCAN", "starting_structure": "a calculated one from the Alexandria database"}, "values": {"plasma_frequency_eV": 6.25, "rms_fermi_velocity_1e5_m_per_s": 6.38, "resistivity_times_mean_free_path_1e-16_ohm_m2": 8.3, "lowest_plasma_frequency_eV": 4.55, "highest_plasma_frequency_eV": 6.94, "resistivity_times_mean_free_path_along_best_axis_1e-16_ohm_m2": 6.67, "resistivity_times_mean_free_path_along_worst_axis_1e-16_ohm_m2": 16.3}, "ground_state": {"method": "r²SCAN", "program": "dft", "energy_above_hull_meV_per_atom": 105, "magnetic_order": "none"}, "notes_on_the_results": {"notes": ["The plasma frequency is 6.94 eV in the ab plane and 4.55 along c, with a root mean square of 6.25. On their own k-mesh, these sums have 0.64 states per eV and atom at the Fermi level.", "The resistivity times λ is 6.67 × 10⁻¹⁶ Ω m² in the ab plane and 16.3 along c, with a harmonic mean of 8.30."]}, "run_times": {"this_property": ["r²SCAN single point with band energies, 4 runs (6 atoms, 432 k-points): from 13 s (bands at 84 k-points) to 30 s (bands at 320 k-points) on 4 vCPUs, summing to 84 s.", "r²SCAN single point with band energies (6 atoms, 432 k-points, bands at 440 k-points): 13 s on 16 vCPUs (AMD EPYC).", "BoltzTraP2, band interpolation and Boltzmann transport, 3 runs (6 atoms, 7 bands): from 11 s (192 irreducible k-points) to 13 s (440 irreducible k-points) on 4 vCPUs (Intel Xeon), summing to 36 s.", "Together these used 11 vCPU-minutes."]}}